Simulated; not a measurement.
{"material": "TaNi₂ on InGaP₂(110)", "family": "metallic compounds on III–V and II–VI semiconductors", "design": {"semiconductor": "InGaP2", "face": "(110)", "contact": "TaNi2"}, "name": "TaNi₂ on InGaP₂(110)", "semiconductor": "InGaP2", "semiconductor_face": "(110)", "contact": "TaNi2", "contact_structure": "relaxed from COD 1522278", "contact_space_group": "I4/mmm", "spin": "none, so any magnetic order is left out", "terminating_element": null, "segregated_element": null, "method": "Periodic cells of alternating semiconductor and contact, each with two interfaces and its own orientation of the contact, which takes the strain. The learned potential PET-MAD chose each cell's endings and arrangement. Our DFT code then relaxed all but the semiconductor's middle in r²SCAN (PAW, 480 eV). A barrier joins r²SCAN's Fermi level to the bulk's HSE06 band edges through the electrostatic potential in that middle, with spin–orbit coupling in the valence edge. It and the interface energy are means of the cell's two interfaces. The interface energy is against the bulk semiconductor and the strained contact, whose strain energy is the learned potential's, at the chemical potentials given, which are in the middle of any range that is left free, and against the pure element for any added atoms. That with no reservoir has each cell at the potentials that favour it least, of those that the two crystals allow with the difference between the two mixed elements held as given. A relaxation has settled once its forces are under 0.12 eV/Å and the next step promises under 0.03 eV, or once they are under 0.35 eV/Å and two steps have gained under 0.03 eV.", "check_against_measurements": {"summary": "This method failed its comparison with measurements on such contacts. Against 47 published barriers of cleanly laid contacts on III–V crystals, nearly all pure metals and two on an antimony-covered face, it was 0.30 eV off (root mean square), and 0.19 eV too low on average. The difference between two contacts on one crystal was 0.22 eV off, which is worse than the 0.17 eV of predicting none, though the difference between two semiconductors under one metal did beat that. These compounds, the ordered alloys and interface energies are unchecked. So these values are this method's, and aren't known to be a real contact's.", "properties": {}}, "notes": ["every interface is clean and at 0 K; the search lets the outer 3 to 4 Å of each crystal mix, which for a reactive metal can take up most or all of the contact, as that may be only 11 Å thick", "the search is short and can miss the lowest arrangement, and the barriers have no image lowering or band bending", "the k-mesh is shifted to leave out the zone's centre, so states at a band's very edge aren't sampled; a negative barrier means that the Fermi level lies in the band, and its size is rough", "VASP supplied the band edges' small steps from the k-mesh to the true extrema, and the spin–orbit shift", "the two mixed elements' chemical potentials differ as the energies of formation of InP and GaP do, or as nearly as the contact allows", "InGaP₂ is an ordered crystal, which stands for the alloy with equal parts"], "electron_barrier_eV": 0.82, "hole_barrier_eV": 0.91, "hse06_band_gap_eV": 1.73, "interface_energy_J_per_m2": 0.77, "interface_energy_with_no_reservoir_J_per_m2": 1.02, "values_are": "means over the cells", "cells_without_a_result": 0, "barrier_standard_error_eV": 0.07, "barrier_standard_error_is": "from the 0.14 eV by which such a contact's cells usually scatter", "chemical_potentials_against_the_elements_eV": {"In": -0.35, "Ga": -0.64, "P": -0.35, "Ta": -0.48, "Ni": -0.24}, "cells": [{"contact_face": "(001)", "contact_strains_percent": [4.3, -1.5], "area_angstrom2": 91.5, "formula": "Ga32In28Ni71P61Ta27", "electron_barrier_eV": 0.69, "hole_barrier_eV": 1.04, "interface_energy_J_per_m2": 0.91, "rough_electron_barriers_at_the_semiconductors_upper_and_lower_faces_from_the_field_in_its_middle_eV": [0.54, 0.85], "k_mesh": [4, 4, 1], "largest_force_eV_per_angstrom": 0.109, "relaxation_settled": true, "thickest_mixed_layer_angstrom": 0.7, "contact_atoms": 98, "contact_atoms_over_3.6_angstrom_from_the_semiconductors": 58, "structure_from_the_learned_potential": {"lattice_angstrom": [[8.004, 5.714, 0.0], [-8.004, 5.714, 0.0], [-1.071, 3.561, 43.102]], "species": ["Ta", "Ta", "Ta", "Ta", "Ta", "Ta", "Ta", "Ta", "Ta", "Ni", "Ni", "Ni", "Ni", "Ni", "Ni", "Ni", "Ni", "P", "Ni", "P", "Ni", "Ni", "Ni", "Ni", "Ni", "Ni", "Ni", "Ni", "P", "Ga", "P", "Ga", "Ga", "Ga", "In", "In", "P", "In", "P", "P", "In", "P", "P", "P", "P", "P", "Ga", "Ga", "Ga", "Ga", "In", "In", "In", "In", "P", "P", "P", "P", "Ga", "P", "Ga", "P", "Ga", "P", "Ga", "P", "P", "In", "P", "In", "P", "In", "P", "In", "Ga", "P", "Ga", "P", "Ga", "P", "Ga", "P", "P", "In", "P", "In", "P", "In", "P", "In", "Ga", "P", "Ga", "P", "Ga", "P", "Ga", "P", "P", "In", "P", "In", "P", "In", "P", "In", "Ga", "P", "Ga", "P", "Ga", "P", "Ga", "P", "P", "P", "P", "P", "In", "In", "In", "In", "Ga", "Ga", "Ga", "P", "P", "Ga", "P", "P", "P", "P", "P", "P", "In", "In", "In", "In", "Ga", "Ga", "Ga", "Ga", "P", "P", "P", "P", "P", "Ni", "Ni", "Ni", "Ni", "Ni", "Ni", "Ni", "Ni", "Ni", "Ni", "Ni", "Ni", "Ni", "Ni", "Ni", "Ni", "Ni", "Ni", "Ta", "Ta", "Ta", "Ta", "Ta", "Ta", "Ta", "Ta", "Ta", "Ni", "Ni", "Ni", "Ni", "Ni", "Ni", "Ni", "Ni", "Ni", "Ni", "Ni", "Ni", "Ni", "Ni", "Ni", "Ni", "Ni", "Ni", "Ta", "Ta", "Ta", "Ta", "Ta", "Ta", "Ta", "Ta", "Ta", "Ni", "Ni", "Ni", "Ni", "Ni", "Ni", "Ni", "Ni", "Ni", "Ni", "Ni", "Ni", "Ni", "Ni", "Ni", "Ni", "Ni", "Ni"], "cartesian_positions_angstrom": [[6.1, 5.778, -17.551], [3.306, 7.674, -17.554], [0.835, 9.54, -17.536], [-3.672, 8.98, -17.479], [-5.509, 6.417, -17.4], [-1.14, 7.089, -17.422], [-2.762, 4.443, -17.451], [1.665, 5.019, -17.417], [-0.146, 2.555, -17.383], [-2.594, 2.171, -16.293], [1.048, 7.325, -16.276], [3.937, 5.562, -16.248], [-4.907, 4.211, -16.22], [-7.742, 5.864, -16.2], [-1.236, 9.504, -16.144], [-0.673, 4.995, -16.05], [-3.44, 6.45, -15.963], [1.026, 3.528, -15.356], [3.216, 3.417, -15.211], [-2.771, 8.366, -15.148], [1.032, 9.473, -14.965], [6.103, 5.856, -14.961], [3.179, 7.728, -14.901], [1.762, 5.489, -14.797], [-2.755, 4.152, -14.791], [-6.212, 7.217, -14.743], [-0.652, 2.324, -14.71], [-0.995, 7.286, -14.628], [5.235, 7.652, -14.104], [-4.807, 5.43, -14.135], [1.119, 7.446, -14.058], [3.966, 5.414, -13.833], [0.208, 11.511, -13.772], [-0.719, 5.174, -13.684], [2.063, 2.539, -12.377], [-1.864, 8.384, -12.335], [-4.008, 4.532, -12.022], [2.014, 8.678, -11.923], [-0.053, 10.173, -11.88], [4.042, 4.184, -11.882], [-2.026, 2.897, -11.828], [0.117, 4.22, -11.768], [-1.966, 7.035, -10.112], [-6.013, 7.055, -10.078], [2.027, 6.984, -10.031], [5.957, 6.959, -9.949], [-4.01, 5.79, -10.002], [3.99, 5.614, -9.967], [0.004, 5.707, -9.938], [0.011, 11.457, -9.913], [-1.988, 8.544, -8.052], [1.995, 2.841, -8.034], [2.026, 8.562, -8.017], [-2.018, 2.872, -7.986], [-4.001, 4.436, -8.024], [0.012, 10.101, -7.975], [0.001, 4.399, -7.965], [4.004, 4.367, -7.964], [-4.002, 5.714, -6.003], [2.001, 7.021, -6.003], [8.004, 5.714, -6.003], [-2.001, 7.021, -6.003], [0.0, 5.714, -6.003], [6.003, 7.021, -6.003], [4.002, 5.714, -6.003], [-6.003, 7.021, -6.003], [-4.002, 4.406, -4.002], [2.001, 8.57, -4.002], [0.0, 10.119, -4.002], [-2.001, 8.57, -4.002], [0.0, 4.406, -4.002], [-2.001, 2.857, -4.002], [4.002, 4.406, -4.002], [2.001, 2.857, -4.002], [-4.002, 5.714, -2.001], [2.001, 7.021, -2.001], [8.004, 5.714, -2.001], [-2.001, 7.021, -2.001], [0.0, 5.714, -2.001], [6.003, 7.021, -2.001], [4.002, 5.714, -2.001], [-6.003, 7.021, -2.001], [-4.002, 4.406, 0.0], [2.001, 8.57, 0.0], [0.0, 10.119, 0.0], [-2.001, 8.57, 0.0], [0.0, 4.406, 0.0], [-2.001, 2.857, 0.0], [4.002, 4.406, 0.0], [2.001, 2.857, 0.0], [-4.002, 5.714, 2.001], [2.001, 7.021, 2.001], [8.004, 5.714, 2.001], [-2.001, 7.021, 2.001], [0.0, 5.714, 2.001], [6.003, 7.021, 2.001], [4.002, 5.714, 2.001], [-6.003, 7.021, 2.001], [-4.002, 4.406, 4.002], [2.001, 8.57, 4.002], [0.0, 10.119, 4.002], [-2.001, 8.57, 4.002], [0.0, 4.406, 4.002], [-2.001, 2.857, 4.002], [4.002, 4.406, 4.002], [2.001, 2.857, 4.002], [-4.002, 5.714, 6.003], [2.001, 7.021, 6.003], [8.004, 5.714, 6.003], [-2.001, 7.021, 6.003], [0.0, 5.714, 6.003], [6.003, 7.021, 6.003], [4.002, 5.714, 6.003], [-6.003, 7.021, 6.003], [-4.0, 4.376, 7.97], [0.011, 10.102, 7.973], [3.976, 4.391, 7.981], [-0.001, 4.42, 8.025], [-1.998, 8.588, 7.987], [1.982, 2.856, 7.994], [-1.995, 2.851, 8.017], [1.994, 8.527, 8.049], [-3.932, 5.728, 9.899], [0.006, 11.445, 9.912], [3.929, 5.683, 9.962], [-5.973, 6.961, 9.953], [5.94, 6.924, 9.973], [-0.034, 5.675, 10.065], [-1.959, 7.046, 10.013], [1.972, 7.022, 10.149], [-0.136, 4.103, 11.879], [3.913, 4.298, 11.883], [-3.816, 4.559, 11.91], [0.036, 10.222, 11.913], [-1.96, 8.662, 11.938], [1.951, 2.712, 11.979], [2.107, 8.795, 11.997], [-2.179, 2.594, 12.061], [-3.351, 5.615, 14.098], [0.195, 11.007, 14.154], [-0.683, 4.316, 14.178], [3.793, 4.782, 14.18], [5.445, 6.962, 14.404], [1.807, 1.88, 14.441], [1.064, 6.284, 14.482], [-1.851, 8.482, 14.507], [2.674, 9.143, 14.542], [-1.179, 6.433, 15.218], [-0.406, 1.8, 15.21], [-3.072, 3.358, 15.244], [-5.587, 5.554, 15.244], [-3.958, 7.917, 15.236], [6.028, 4.915, 15.256], [3.194, 6.958, 15.26], [1.559, 4.134, 15.295], [0.531, 8.509, 15.313], [-0.819, 4.043, 16.548], [-3.356, 5.713, 16.566], [3.75, 4.59, 16.58], [0.19, 10.891, 16.601], [5.457, 7.014, 16.614], [1.853, 1.956, 16.612], [1.037, 6.358, 16.639], [-1.736, 8.445, 16.651], [2.719, 9.06, 16.669], [-0.352, 1.719, 17.861], [-3.908, 8.037, 17.868], [-2.987, 3.584, 17.879], [1.47, 4.21, 17.882], [0.543, 8.674, 17.909], [-1.216, 6.167, 17.898], [3.226, 6.772, 17.904], [-5.635, 5.506, 17.923], [5.924, 4.879, 17.932], [-0.764, 3.942, 19.137], [1.012, 6.445, 19.172], [2.78, 8.979, 19.175], [1.879, 1.999, 19.146], [3.685, 4.549, 19.156], [5.449, 7.092, 19.161], [-3.412, 5.84, 19.157], [-1.692, 8.357, 19.176], [0.139, 10.93, 19.17], [-0.333, 1.715, 20.45], [1.455, 4.226, 20.456], [3.238, 6.767, 20.476], [-5.647, 5.505, 20.474], [-3.896, 8.05, 20.456], [5.897, 4.872, 20.484], [-2.986, 3.613, 20.449], [-1.205, 6.152, 20.487], [0.546, 8.672, 20.47], [0.1, 10.887, 21.759], [1.909, 2.017, 21.741], [3.66, 4.555, 21.768], [2.786, 8.998, 21.754], [-3.439, 5.836, 21.759], [-1.657, 8.367, 21.786], [5.465, 7.096, 21.756], [-0.766, 3.927, 21.751], [1.016, 6.448, 21.768], [-0.274, 1.677, 23.033], [1.441, 4.222, 23.043], [3.258, 6.782, 23.064], [-5.719, 5.537, 23.037], [-3.832, 8.082, 23.055], [5.809, 4.864, 23.07], [-2.983, 3.61, 23.012], [-1.218, 6.181, 23.103], [0.574, 8.619, 23.06], [-0.003, 10.757, 24.34], [1.968, 2.114, 24.339], [3.592, 4.539, 24.426], [2.777, 9.021, 24.323], [-3.462, 5.839, 24.323], [-1.617, 8.435, 24.43], [5.498, 7.122, 24.345], [-0.733, 3.947, 24.344], [1.04, 6.386, 24.389]]}, "structure_relaxed_in_r2scan": {"lattice_angstrom": [[8.004, 5.714, 0.0], [-8.004, 5.714, 0.0], [-1.067, 3.581, 43.08]], "species": ["Ta", "Ta", "Ta", "Ta", "Ta", "Ta", "Ta", "Ta", "Ta", "Ni", "Ni", "Ni", "Ni", "Ni", "Ni", "Ni", "Ni", "P", "Ni", "P", "Ni", "Ni", "Ni", "Ni", "Ni", "Ni", "Ni", "Ni", "P", "Ga", "P", "Ga", "Ga", "Ga", "In", "In", "P", "In", "P", "P", "In", "P", "P", "P", "P", "P", "Ga", "Ga", "Ga", "Ga", "In", "In", "In", "In", "P", "P", "P", "P", "Ga", "P", "Ga", "P", "Ga", "P", "Ga", "P", "P", "In", "P", "In", "P", "In", "P", "In", "Ga", "P", "Ga", "P", "Ga", "P", "Ga", "P", "P", "In", "P", "In", "P", "In", "P", "In", "Ga", "P", "Ga", "P", "Ga", "P", "Ga", "P", "P", "In", "P", "In", "P", "In", "P", "In", "Ga", "P", "Ga", "P", "Ga", "P", "Ga", "P", "P", "P", "P", "P", "In", "In", "In", "In", "Ga", "Ga", "Ga", "P", "P", "Ga", "P", "P", "P", "P", "P", "P", "In", "In", "In", "In", "Ga", "Ga", "Ga", "Ga", "P", "P", "P", "P", "P", "Ni", "Ni", "Ni", "Ni", "Ni", "Ni", "Ni", "Ni", "Ni", "Ni", "Ni", "Ni", "Ni", "Ni", "Ni", "Ni", "Ni", "Ni", "Ta", "Ta", "Ta", "Ta", "Ta", "Ta", "Ta", "Ta", "Ta", "Ni", "Ni", "Ni", "Ni", "Ni", "Ni", "Ni", "Ni", "Ni", "Ni", "Ni", "Ni", "Ni", "Ni", "Ni", "Ni", "Ni", "Ni", "Ta", "Ta", "Ta", "Ta", "Ta", "Ta", "Ta", "Ta", "Ta", "Ni", "Ni", "Ni", "Ni", "Ni", "Ni", "Ni", "Ni", "Ni", "Ni", "Ni", "Ni", "Ni", "Ni", "Ni", "Ni", "Ni", "Ni"], "cartesian_positions_angstrom": [[6.105, 5.788, -17.55], [3.318, 7.638, -17.567], [0.819, 9.502, -17.518], [-3.673, 8.954, -17.475], [-5.513, 6.383, -17.393], [-1.152, 7.079, -17.402], [-2.747, 4.433, -17.442], [1.662, 4.988, -17.394], [-0.095, 2.536, -17.35], [-2.596, 2.198, -16.283], [1.069, 7.311, -16.263], [3.968, 5.563, -16.255], [-4.891, 4.131, -16.231], [-7.733, 5.833, -16.206], [-1.297, 9.515, -16.16], [-0.68, 5.012, -16.03], [-3.484, 6.383, -15.987], [1.045, 3.558, -15.356], [3.247, 3.445, -15.185], [-2.778, 8.264, -15.17], [0.999, 9.454, -14.973], [6.146, 5.893, -14.965], [3.2, 7.68, -14.895], [1.808, 5.495, -14.791], [-2.783, 4.16, -14.782], [-6.237, 7.265, -14.76], [-0.645, 2.354, -14.705], [-0.948, 7.33, -14.606], [5.251, 7.658, -14.099], [-4.879, 5.409, -14.206], [1.157, 7.447, -14.046], [4.04, 5.399, -13.86], [0.266, 11.486, -13.793], [-0.755, 5.209, -13.693], [2.052, 2.55, -12.39], [-1.852, 8.382, -12.355], [-4.015, 4.561, -12.047], [2.023, 8.695, -11.914], [-0.048, 10.178, -11.876], [4.043, 4.187, -11.893], [-2.059, 2.926, -11.795], [0.096, 4.233, -11.789], [-1.981, 7.042, -10.111], [-6.019, 7.064, -10.071], [2.015, 6.984, -10.032], [5.951, 6.958, -9.946], [-4.02, 5.79, -10.0], [3.983, 5.612, -9.974], [-0.015, 5.709, -9.946], [0.014, 11.459, -9.912], [-1.991, 8.543, -8.057], [1.994, 2.846, -8.033], [2.022, 8.559, -8.025], [-2.02, 2.872, -7.991], [-4.005, 4.433, -8.018], [0.007, 10.101, -7.969], [-0.001, 4.401, -7.965], [4.003, 4.371, -7.961], [-4.002, 5.714, -6.003], [2.001, 7.021, -6.003], [8.004, 5.714, -6.003], [-2.001, 7.021, -6.003], [0.0, 5.714, -6.003], [6.003, 7.021, -6.003], [4.002, 5.714, -6.003], [-6.003, 7.021, -6.003], [-4.002, 4.406, -4.002], [2.001, 8.57, -4.002], [0.0, 10.119, -4.002], [-2.001, 8.57, -4.002], [0.0, 4.406, -4.002], [-2.001, 2.857, -4.002], [4.002, 4.406, -4.002], [2.001, 2.857, -4.002], [-4.002, 5.714, -2.001], [2.001, 7.021, -2.001], [8.004, 5.714, -2.001], [-2.001, 7.021, -2.001], [0.0, 5.714, -2.001], [6.003, 7.021, -2.001], [4.002, 5.714, -2.001], [-6.003, 7.021, -2.001], [-4.002, 4.406, 0.0], [2.001, 8.57, 0.0], [0.0, 10.119, 0.0], [-2.001, 8.57, 0.0], [0.0, 4.406, 0.0], [-2.001, 2.857, 0.0], [4.002, 4.406, 0.0], [2.001, 2.857, 0.0], [-4.002, 5.714, 2.001], [2.001, 7.021, 2.001], [8.004, 5.714, 2.001], [-2.001, 7.021, 2.001], [0.0, 5.714, 2.001], [6.003, 7.021, 2.001], [4.002, 5.714, 2.001], [-6.003, 7.021, 2.001], [-4.002, 4.406, 4.002], [2.001, 8.57, 4.002], [0.0, 10.119, 4.002], [-2.001, 8.57, 4.002], [0.0, 4.406, 4.002], [-2.001, 2.857, 4.002], [4.002, 4.406, 4.002], [2.001, 2.857, 4.002], [-4.002, 5.714, 6.003], [2.001, 7.021, 6.003], [8.004, 5.714, 6.003], [-2.001, 7.021, 6.003], [0.0, 5.714, 6.003], [6.003, 7.021, 6.003], [4.002, 5.714, 6.003], [-6.003, 7.021, 6.003], [-4.004, 4.378, 7.969], [0.013, 10.103, 7.975], [3.977, 4.391, 7.981], [-0.005, 4.424, 8.028], [-1.997, 8.585, 8.0], [1.981, 2.855, 8.004], [-1.998, 2.849, 8.028], [1.993, 8.523, 8.062], [-3.933, 5.722, 9.909], [0.008, 11.444, 9.926], [3.925, 5.678, 9.973], [-5.975, 6.965, 9.964], [5.938, 6.92, 9.975], [-0.043, 5.674, 10.08], [-1.966, 7.056, 10.03], [1.97, 7.026, 10.16], [-0.156, 4.104, 11.889], [3.897, 4.311, 11.911], [-3.82, 4.569, 11.931], [0.03, 10.243, 11.945], [-1.969, 8.692, 11.948], [1.941, 2.728, 11.989], [2.095, 8.807, 12.01], [-2.192, 2.596, 12.061], [-3.301, 5.614, 14.126], [0.22, 11.051, 14.188], [-0.674, 4.367, 14.187], [3.768, 4.814, 14.211], [5.479, 6.946, 14.381], [1.779, 1.814, 14.415], [1.171, 6.222, 14.471], [-1.91, 8.463, 14.509], [2.628, 9.157, 14.555], [-1.11, 6.466, 15.234], [-0.396, 1.835, 15.183], [-3.114, 3.35, 15.203], [-5.537, 5.555, 15.281], [-3.994, 7.862, 15.193], [6.033, 4.909, 15.27], [3.256, 6.981, 15.252], [1.533, 4.086, 15.284], [0.504, 8.52, 15.286], [-0.844, 4.028, 16.535], [-3.314, 5.716, 16.563], [3.725, 4.544, 16.572], [0.173, 10.864, 16.599], [5.509, 7.036, 16.603], [1.866, 1.966, 16.607], [1.09, 6.366, 16.624], [-1.744, 8.461, 16.653], [2.706, 9.056, 16.673], [-0.328, 1.705, 17.853], [-3.898, 8.024, 17.86], [-2.994, 3.596, 17.863], [1.45, 4.216, 17.876], [0.542, 8.679, 17.899], [-1.198, 6.16, 17.897], [3.262, 6.751, 17.898], [-5.635, 5.506, 17.93], [5.91, 4.893, 17.939], [-0.774, 3.913, 19.14], [1.037, 6.466, 19.168], [2.782, 8.954, 19.172], [1.9, 2.014, 19.153], [3.661, 4.521, 19.16], [5.473, 7.126, 19.162], [-3.408, 5.845, 19.156], [-1.68, 8.359, 19.183], [0.129, 10.92, 19.173], [-0.315, 1.701, 20.437], [1.441, 4.236, 20.442], [3.26, 6.75, 20.453], [-5.649, 5.494, 20.454], [-3.879, 8.047, 20.446], [5.881, 4.876, 20.473], [-2.995, 3.625, 20.431], [-1.189, 6.147, 20.466], [0.55, 8.673, 20.457], [0.103, 10.881, 21.758], [1.91, 2.018, 21.738], [3.663, 4.548, 21.769], [2.788, 8.991, 21.744], [-3.428, 5.837, 21.745], [-1.653, 8.367, 21.792], [5.472, 7.103, 21.746], [-0.762, 3.924, 21.749], [1.023, 6.447, 21.761], [-0.282, 1.654, 23.026], [1.442, 4.225, 23.04], [3.27, 6.776, 23.043], [-5.701, 5.524, 23.024], [-3.843, 8.065, 23.043], [5.836, 4.89, 23.076], [-2.988, 3.62, 23.004], [-1.207, 6.167, 23.095], [0.582, 8.626, 23.058], [0.004, 10.75, 24.331], [1.964, 2.106, 24.318], [3.603, 4.542, 24.392], [2.769, 8.997, 24.301], [-3.446, 5.855, 24.305], [-1.614, 8.417, 24.416], [5.492, 7.14, 24.325], [-0.734, 3.919, 24.318], [1.053, 6.387, 24.365]]}}, {"contact_face": "(110)", "contact_strains_percent": [2.8, 2.3], "area_angstrom2": 91.5, "formula": "Ga29In28Ni74P60Ta35", "electron_barrier_eV": 0.84, "hole_barrier_eV": 0.9, "interface_energy_J_per_m2": 0.73, "rough_electron_barriers_at_the_semiconductors_upper_and_lower_faces_from_the_field_in_its_middle_eV": [0.72, 0.95], "k_mesh": [4, 2, 1], "largest_force_eV_per_angstrom": 0.093, "relaxation_settled": true, "thickest_mixed_layer_angstrom": 0.8, "contact_atoms": 109, "contact_atoms_over_3.6_angstrom_from_the_semiconductors": 75, "structure_from_the_learned_potential": {"lattice_angstrom": [[-8.004, 0.0, 0.0], [-4.002, -11.427, 0.0], [2.01, 2.217, 44.474]], "species": ["Ta", "Ta", "Ta", "Ta", "Ta", "Ni", "Ni", "Ni", "Ni", "Ni", "Ni", "Ni", "Ni", "Ni", "Ni", "Ni", "Ni", "Ni", "Ni", "Ni", "Ni", "Ni", "Ni", "Ni", "Ni", "Ta", "Ta", "Ta", "Ta", "Ta", "P", "P", "P", "P", "P", "Ni", "Ga", "Ni", "In", "P", "P", "In", "In", "P", "In", "P", "Ga", "P", "Ga", "P", "Ga", "P", "Ga", "In", "P", "In", "In", "In", "P", "P", "P", "Ga", "P", "Ga", "P", "Ga", "P", "Ga", "P", "P", "In", "P", "In", "P", "In", "P", "In", "Ga", "P", "Ga", "P", "Ga", "P", "Ga", "P", "P", "In", "P", "In", "P", "In", "P", "In", "Ga", "P", "Ga", "P", "Ga", "P", "Ga", "P", "P", "In", "P", "In", "P", "In", "P", "In", "Ga", "P", "Ga", "P", "Ga", "P", "Ga", "P", "P", "P", "P", "P", "In", "In", "In", "In", "Ga", "Ga", "P", "Ga", "Ga", "P", "P", "P", "P", "P", "In", "P", "P", "In", "In", "In", "Ga", "Ga", "Ni", "Ni", "Ga", "Ga", "P", "P", "P", "P", "Ta", "Ta", "Ta", "Ta", "Ta", "Ni", "Ni", "Ni", "Ni", "Ni", "Ni", "Ni", "Ni", "Ni", "Ni", "Ni", "Ni", "Ni", "Ni", "Ni", "Ni", "Ni", "Ni", "Ta", "Ta", "Ni", "Ni", "Ta", "Ta", "Ta", "Ta", "Ta", "Ta", "Ta", "Ta", "Ni", "Ni", "Ni", "Ni", "Ni", "Ni", "Ni", "Ni", "Ni", "Ni", "Ta", "Ta", "Ta", "Ta", "Ta", "Ni", "Ni", "Ni", "Ni", "Ni", "Ni", "Ni", "Ni", "Ni", "Ni", "Ta", "Ta", "Ta", "Ta", "Ta", "Ni", "Ni", "Ni", "Ni", "Ni", "Ni", "Ni", "Ni", "Ni", "Ni"], "cartesian_positions_angstrom": [[-4.023, -5.792, -17.853], [-8.046, -8.078, -17.777], [-4.024, -1.191, -17.68], [-4.01, -10.41, -17.657], [-8.02, -3.524, -17.676], [-6.726, -5.788, -17.748], [-9.321, -5.785, -17.745], [-5.32, -8.084, -17.709], [-2.706, -3.464, -17.695], [-5.337, -3.467, -17.689], [-6.722, -10.335, -17.617], [-9.328, -10.341, -17.614], [-10.716, -8.066, -17.672], [-1.324, -1.196, -17.564], [-6.717, -1.202, -17.55], [-5.374, -5.289, -15.825], [-2.677, -5.328, -15.831], [-6.683, -7.535, -15.78], [-5.316, -9.65, -15.682], [-10.723, -9.619, -15.656], [-9.367, -7.477, -15.698], [-1.333, -2.827, -15.622], [-6.716, -2.846, -15.599], [-2.689, -0.722, -15.571], [-5.342, -0.717, -15.571], [-4.014, -3.095, -15.439], [-4.069, -7.502, -15.437], [-7.994, -9.812, -15.322], [-8.023, -5.31, -15.297], [-8.051, -0.653, -14.986], [-1.986, -4.218, -14.019], [-6.04, -4.202, -13.965], [-10.078, -10.721, -13.918], [-5.971, -10.704, -13.92], [-8.0, -7.566, -13.922], [-3.981, -5.2, -13.768], [-3.995, -0.648, -13.598], [-6.029, -6.494, -13.638], [-10.209, -8.554, -12.421], [-4.187, -6.816, -12.293], [-8.019, -1.28, -12.26], [-1.853, -2.936, -11.828], [-6.144, -2.873, -11.784], [-3.983, -1.566, -11.543], [-6.732, -7.733, -11.46], [-6.051, -9.954, -10.215], [-8.024, 0.106, -10.266], [-10.011, -9.981, -10.181], [-3.966, -5.754, -10.053], [-1.872, -4.597, -9.953], [-4.004, 0.143, -9.932], [-5.986, -4.478, -9.873], [-7.882, -5.912, -9.837], [-10.036, -8.599, -8.038], [-8.013, -1.209, -8.14], [-5.965, -8.637, -8.026], [-1.958, -2.862, -8.031], [-6.005, -2.786, -7.975], [-4.007, -7.031, -8.023], [-3.972, -1.263, -7.994], [-7.99, -7.128, -7.856], [-8.004, -5.714, -6.003], [-10.005, -10.119, -6.003], [-4.002, -5.714, -6.003], [-6.003, -10.119, -6.003], [-4.002, 0.0, -6.003], [-6.003, -4.406, -6.003], [0.0, 0.0, -6.003], [-2.001, -4.406, -6.003], [-8.004, -7.021, -4.002], [-10.005, -8.57, -4.002], [-4.002, -7.021, -4.002], [-6.003, -8.57, -4.002], [-4.002, -1.308, -4.002], [-6.003, -2.857, -4.002], [-8.004, -1.308, -4.002], [-2.001, -2.857, -4.002], [-8.004, -5.714, -2.001], [-10.005, -10.119, -2.001], [-4.002, -5.714, -2.001], [-6.003, -10.119, -2.001], [-4.002, 0.0, -2.001], [-6.003, -4.406, -2.001], [0.0, 0.0, -2.001], [-2.001, -4.406, -2.001], [-8.004, -7.021, 0.0], [-10.005, -8.57, 0.0], [-4.002, -7.021, 0.0], [-6.003, -8.57, 0.0], [-4.002, -1.308, 0.0], [-6.003, -2.857, 0.0], [-8.004, -1.308, 0.0], [-2.001, -2.857, 0.0], [-8.004, -5.714, 2.001], [-10.005, -10.119, 2.001], [-4.002, -5.714, 2.001], [-6.003, -10.119, 2.001], [-4.002, 0.0, 2.001], [-6.003, -4.406, 2.001], [0.0, 0.0, 2.001], [-2.001, -4.406, 2.001], [-8.004, -7.021, 4.002], [-10.005, -8.57, 4.002], [-4.002, -7.021, 4.002], [-6.003, -8.57, 4.002], [-4.002, -1.308, 4.002], [-6.003, -2.857, 4.002], [-8.004, -1.308, 4.002], [-2.001, -2.857, 4.002], [-8.004, -5.714, 6.003], [-10.005, -10.119, 6.003], [-4.002, -5.714, 6.003], [-6.003, -10.119, 6.003], [-4.002, 0.0, 6.003], [-6.003, -4.406, 6.003], [0.0, 0.0, 6.003], [-2.001, -4.406, 6.003], [-4.012, -7.082, 7.946], [-8.001, -7.082, 7.947], [-8.008, -1.286, 8.009], [-4.004, -1.287, 8.009], [-2.004, -2.841, 7.988], [-6.007, -2.836, 8.021], [-10.01, -8.612, 8.03], [-6.007, -8.638, 8.064], [-4.04, -5.721, 9.853], [-7.979, -5.721, 9.853], [-2.006, -4.456, 9.938], [-4.02, -0.015, 10.016], [-8.002, -0.014, 10.015], [-6.009, -4.419, 9.988], [-10.012, -10.118, 10.126], [-6.011, -10.146, 10.168], [-4.031, -6.946, 11.842], [-7.989, -6.948, 11.841], [-2.014, -2.796, 11.804], [-7.859, -1.478, 11.935], [-4.176, -1.478, 11.936], [-10.014, -8.404, 12.012], [-6.01, -8.584, 12.247], [-6.016, -3.358, 12.302], [-4.134, -5.409, 13.687], [-7.888, -5.408, 13.685], [-8.153, -2.993, 13.796], [-3.872, -2.992, 13.796], [-4.402, -0.476, 14.014], [-7.626, -0.476, 14.014], [-2.01, -4.174, 14.189], [-6.016, -10.589, 14.258], [-6.012, -6.796, 14.438], [-10.015, -8.631, 14.545], [-6.014, -3.927, 15.594], [-2.01, -1.741, 15.694], [-10.014, -6.339, 15.832], [-10.016, -10.799, 15.893], [-6.011, -8.638, 16.029], [-7.351, -1.848, 15.969], [-4.672, -1.849, 15.97], [-7.363, -10.952, 16.024], [-4.663, -10.951, 16.024], [-7.406, -6.322, 16.014], [-4.615, -6.322, 16.014], [-8.668, -4.076, 15.989], [-3.354, -4.076, 15.989], [-8.56, -8.633, 16.163], [-3.465, -8.633, 16.164], [-0.714, -1.351, 17.976], [-3.306, -1.352, 17.978], [-4.719, -3.632, 17.975], [-7.304, -3.631, 17.977], [-8.716, -5.886, 18.034], [-3.306, -5.884, 18.034], [-8.674, -10.471, 18.105], [-11.354, -10.469, 18.106], [-6.012, -1.44, 18.07], [-6.012, -5.958, 18.104], [-7.334, -8.122, 18.196], [-4.687, -8.122, 18.199], [-2.01, -3.705, 18.08], [-6.013, -10.589, 18.19], [-10.013, -8.288, 18.209], [-10.016, -10.671, 20.3], [-2.012, -1.52, 20.227], [-6.014, -3.792, 20.215], [-10.016, -6.087, 20.265], [-6.013, -8.375, 20.341], [-7.356, -10.773, 20.335], [-7.362, -1.623, 20.228], [-3.361, -3.916, 20.206], [-7.359, -6.203, 20.238], [-3.35, -8.498, 20.349], [-4.669, -10.773, 20.336], [-4.662, -1.622, 20.229], [-8.664, -3.916, 20.208], [-4.665, -6.203, 20.24], [-8.674, -8.498, 20.35], [-6.013, -1.362, 22.429], [-2.012, -3.646, 22.389], [-6.014, -5.933, 22.412], [-10.016, -8.231, 22.494], [-6.014, -10.509, 22.498], [-3.351, -1.242, 22.408], [-7.353, -3.517, 22.377], [-3.353, -5.808, 22.418], [-7.354, -8.094, 22.508], [-11.352, -10.385, 22.499], [-0.67, -1.243, 22.408], [-4.673, -3.52, 22.377], [-8.673, -5.809, 22.416], [-4.672, -8.097, 22.51], [-8.678, -10.387, 22.501], [-6.014, -3.782, 24.551], [-10.011, -6.096, 24.593], [-6.014, -8.355, 24.662], [-10.016, -10.662, 24.682], [-2.011, -1.49, 24.579], [-3.366, -3.945, 24.534], [-7.367, -6.213, 24.576], [-3.357, -8.505, 24.683], [-7.37, -10.78, 24.684], [-7.36, -1.641, 24.606], [-8.658, -3.943, 24.536], [-4.667, -6.21, 24.578], [-8.665, -8.509, 24.678], [-4.657, -10.777, 24.682], [-4.662, -1.644, 24.608]]}, "structure_relaxed_in_r2scan": {"lattice_angstrom": [[-8.004, 0.0, 0.0], [-4.002, -11.427, 0.0], [2.02, 2.149, 44.489]], "species": ["Ta", "Ta", "Ta", "Ta", "Ta", "Ni", "Ni", "Ni", "Ni", "Ni", "Ni", "Ni", "Ni", "Ni", "Ni", "Ni", "Ni", "Ni", "Ni", "Ni", "Ni", "Ni", "Ni", "Ni", "Ni", "Ta", "Ta", "Ta", "Ta", "Ta", "P", "P", "P", "P", "P", "Ni", "Ga", "Ni", "In", "P", "P", "In", "In", "P", "In", "P", "Ga", "P", "Ga", "P", "Ga", "P", "Ga", "In", "P", "In", "In", "In", "P", "P", "P", "Ga", "P", "Ga", "P", "Ga", "P", "Ga", "P", "P", "In", "P", "In", "P", "In", "P", "In", "Ga", "P", "Ga", "P", "Ga", "P", "Ga", "P", "P", "In", "P", "In", "P", "In", "P", "In", "Ga", "P", "Ga", "P", "Ga", "P", "Ga", "P", "P", "In", "P", "In", "P", "In", "P", "In", "Ga", "P", "Ga", "P", "Ga", "P", "Ga", "P", "P", "P", "P", "P", "In", "In", "In", "In", "Ga", "Ga", "P", "Ga", "Ga", "P", "P", "P", "P", "P", "In", "P", "P", "In", "In", "In", "Ga", "Ga", "Ni", "Ni", "Ga", "Ga", "P", "P", "P", "P", "Ta", "Ta", "Ta", "Ta", "Ta", "Ni", "Ni", "Ni", "Ni", "Ni", "Ni", "Ni", "Ni", "Ni", "Ni", "Ni", "Ni", "Ni", "Ni", "Ni", "Ni", "Ni", "Ni", "Ta", "Ta", "Ni", "Ni", "Ta", "Ta", "Ta", "Ta", "Ta", "Ta", "Ta", "Ta", "Ni", "Ni", "Ni", "Ni", "Ni", "Ni", "Ni", "Ni", "Ni", "Ni", "Ta", "Ta", "Ta", "Ta", "Ta", "Ni", "Ni", "Ni", "Ni", "Ni", "Ni", "Ni", "Ni", "Ni", "Ni", "Ta", "Ta", "Ta", "Ta", "Ta", "Ni", "Ni", "Ni", "Ni", "Ni", "Ni", "Ni", "Ni", "Ni", "Ni"], "cartesian_positions_angstrom": [[-4.024, -5.714, -17.834], [-8.053, -8.03, -17.776], [-4.035, -1.132, -17.674], [-4.021, -10.375, -17.633], [-8.021, -3.492, -17.665], [-6.754, -5.747, -17.735], [-9.314, -5.742, -17.737], [-5.328, -8.03, -17.698], [-2.716, -3.419, -17.698], [-5.341, -3.43, -17.686], [-6.741, -10.309, -17.619], [-9.328, -10.304, -17.611], [-10.734, -8.021, -17.688], [-1.322, -1.176, -17.59], [-6.726, -1.177, -17.58], [-5.392, -5.31, -15.832], [-2.671, -5.355, -15.833], [-6.704, -7.55, -15.763], [-5.34, -9.635, -15.69], [-10.715, -9.601, -15.665], [-9.382, -7.496, -15.73], [-1.337, -2.814, -15.643], [-6.712, -2.827, -15.607], [-2.688, -0.761, -15.566], [-5.367, -0.73, -15.56], [-4.027, -3.095, -15.448], [-4.084, -7.492, -15.441], [-8.002, -9.807, -15.316], [-8.028, -5.291, -15.273], [-8.049, -0.64, -14.944], [-2.006, -4.2, -14.034], [-6.026, -4.216, -13.977], [-10.095, -10.69, -13.914], [-5.988, -10.699, -13.943], [-8.051, -7.485, -13.94], [-3.967, -5.233, -13.783], [-4.017, -0.647, -13.618], [-5.99, -6.547, -13.634], [-10.155, -8.537, -12.369], [-4.153, -6.827, -12.285], [-8.016, -1.302, -12.277], [-1.854, -2.951, -11.829], [-6.144, -2.901, -11.792], [-3.988, -1.582, -11.569], [-6.686, -7.769, -11.472], [-6.047, -9.981, -10.213], [-8.022, 0.073, -10.263], [-10.008, -10.007, -10.17], [-3.974, -5.758, -10.056], [-1.877, -4.613, -9.959], [-4.006, 0.114, -9.936], [-5.994, -4.489, -9.874], [-7.883, -5.942, -9.861], [-10.036, -8.603, -8.04], [-8.013, -1.223, -8.132], [-5.965, -8.642, -8.031], [-1.955, -2.877, -8.043], [-6.008, -2.793, -7.983], [-4.007, -7.039, -8.017], [-3.968, -1.28, -7.988], [-7.99, -7.135, -7.854], [-8.004, -5.714, -6.003], [-10.005, -10.119, -6.003], [-4.002, -5.714, -6.003], [-6.003, -10.119, -6.003], [-4.002, 0.0, -6.003], [-6.003, -4.406, -6.003], [0.0, 0.0, -6.003], [-2.001, -4.406, -6.003], [-8.004, -7.021, -4.002], [-10.005, -8.57, -4.002], [-4.002, -7.021, -4.002], [-6.003, -8.57, -4.002], [-4.002, -1.308, -4.002], [-6.003, -2.857, -4.002], [-8.004, -1.308, -4.002], [-2.001, -2.857, -4.002], [-8.004, -5.714, -2.001], [-10.005, -10.119, -2.001], [-4.002, -5.714, -2.001], [-6.003, -10.119, -2.001], [-4.002, 0.0, -2.001], [-6.003, -4.406, -2.001], [0.0, 0.0, -2.001], [-2.001, -4.406, -2.001], [-8.004, -7.021, 0.0], [-10.005, -8.57, 0.0], [-4.002, -7.021, 0.0], [-6.003, -8.57, 0.0], [-4.002, -1.308, 0.0], [-6.003, -2.857, 0.0], [-8.004, -1.308, 0.0], [-2.001, -2.857, 0.0], [-8.004, -5.714, 2.001], [-10.005, -10.119, 2.001], [-4.002, -5.714, 2.001], [-6.003, -10.119, 2.001], [-4.002, 0.0, 2.001], [-6.003, -4.406, 2.001], [0.0, 0.0, 2.001], [-2.001, -4.406, 2.001], [-8.004, -7.021, 4.002], [-10.005, -8.57, 4.002], [-4.002, -7.021, 4.002], [-6.003, -8.57, 4.002], [-4.002, -1.308, 4.002], [-6.003, -2.857, 4.002], [-8.004, -1.308, 4.002], [-2.001, -2.857, 4.002], [-8.004, -5.714, 6.003], [-10.005, -10.119, 6.003], [-4.002, -5.714, 6.003], [-6.003, -10.119, 6.003], [-4.002, 0.0, 6.003], [-6.003, -4.406, 6.003], [0.0, 0.0, 6.003], [-2.001, -4.406, 6.003], [-4.011, -7.086, 7.942], [-8.001, -7.086, 7.943], [-8.01, -1.298, 8.0], [-4.003, -1.298, 8.0], [-2.004, -2.854, 8.0], [-6.006, -2.84, 8.023], [-10.008, -8.621, 8.047], [-6.006, -8.647, 8.076], [-4.043, -5.741, 9.863], [-7.972, -5.742, 9.864], [-2.006, -4.47, 9.956], [-4.016, -0.033, 10.016], [-8.0, -0.032, 10.015], [-6.008, -4.425, 9.989], [-10.01, -10.136, 10.123], [-6.008, -10.159, 10.168], [-4.047, -6.975, 11.854], [-7.973, -6.977, 11.854], [-2.009, -2.793, 11.831], [-7.854, -1.469, 11.939], [-4.168, -1.469, 11.939], [-10.013, -8.418, 12.003], [-6.009, -8.616, 12.27], [-6.012, -3.385, 12.315], [-4.098, -5.411, 13.66], [-7.921, -5.41, 13.657], [-8.147, -3.011, 13.793], [-3.878, -3.01, 13.794], [-4.483, -0.494, 14.007], [-7.534, -0.494, 14.006], [-2.01, -4.142, 14.267], [-6.012, -10.621, 14.243], [-6.011, -6.673, 14.452], [-10.014, -8.566, 14.551], [-6.012, -3.871, 15.622], [-2.009, -1.702, 15.712], [-10.013, -6.307, 15.828], [-10.012, -10.73, 15.887], [-6.011, -8.594, 15.974], [-7.364, -1.825, 15.984], [-4.659, -1.824, 15.984], [-7.368, -10.9, 15.984], [-4.654, -10.901, 15.984], [-7.423, -6.27, 16.02], [-4.601, -6.271, 16.02], [-8.674, -4.017, 16.029], [-3.351, -4.017, 16.029], [-8.544, -8.605, 16.166], [-3.478, -8.605, 16.167], [-0.718, -1.369, 17.982], [-3.3, -1.368, 17.98], [-4.731, -3.649, 17.983], [-7.294, -3.652, 17.982], [-8.723, -5.901, 18.041], [-3.301, -5.9, 18.039], [-8.682, -10.492, 18.086], [-11.347, -10.493, 18.082], [-6.012, -1.451, 18.055], [-6.011, -5.97, 18.11], [-7.321, -8.134, 18.175], [-4.702, -8.132, 18.176], [-2.01, -3.708, 18.108], [-6.013, -10.595, 18.169], [-10.014, -8.286, 18.202], [-10.017, -10.662, 20.292], [-2.013, -1.496, 20.239], [-6.013, -3.776, 20.22], [-10.017, -6.073, 20.273], [-6.013, -8.372, 20.331], [-7.35, -10.737, 20.314], [-7.357, -1.586, 20.23], [-3.354, -3.872, 20.227], [-7.356, -6.167, 20.244], [-3.347, -8.468, 20.334], [-4.673, -10.737, 20.312], [-4.67, -1.58, 20.227], [-8.672, -3.871, 20.226], [-4.67, -6.164, 20.242], [-8.678, -8.465, 20.333], [-6.012, -1.398, 22.437], [-2.011, -3.681, 22.409], [-6.013, -5.966, 22.424], [-10.016, -8.265, 22.494], [-6.012, -10.542, 22.494], [-3.349, -1.315, 22.417], [-7.346, -3.586, 22.383], [-3.348, -5.874, 22.428], [-7.354, -8.161, 22.499], [-11.348, -10.459, 22.486], [-0.674, -1.318, 22.418], [-4.681, -3.592, 22.384], [-8.68, -5.873, 22.423], [-4.675, -8.167, 22.501], [-8.682, -10.461, 22.482], [-6.01, -3.758, 24.555], [-10.016, -6.073, 24.605], [-6.013, -8.329, 24.656], [-10.013, -10.637, 24.673], [-2.01, -1.453, 24.588], [-3.36, -3.883, 24.567], [-7.364, -6.155, 24.591], [-3.344, -8.445, 24.701], [-7.363, -10.724, 24.691], [-7.346, -1.58, 24.635], [-8.66, -3.885, 24.563], [-4.671, -6.16, 24.598], [-8.678, -8.448, 24.698], [-4.662, -10.725, 24.693], [-4.674, -1.581, 24.631]]}}, {"contact_face": "(110)", "contact_strains_percent": [3.7, 1.3], "area_angstrom2": 91.5, "formula": "Ga28In26Ni70P57Ta34", "electron_barrier_eV": 0.86, "hole_barrier_eV": 0.88, "interface_energy_J_per_m2": 0.9, "rough_electron_barriers_at_the_semiconductors_upper_and_lower_faces_from_the_field_in_its_middle_eV": [0.76, 0.95], "k_mesh": [4, 2, 1], "largest_force_eV_per_angstrom": 0.053, "relaxation_settled": true, "thickest_mixed_layer_angstrom": 0.8, "contact_atoms": 104, "contact_atoms_over_3.6_angstrom_from_the_semiconductors": 69, "structure_from_the_learned_potential": {"lattice_angstrom": [[-8.004, 0.0, 0.0], [-4.002, -11.427, 0.0], [0.806, 4.831, 41.974]], "species": ["Ta", "Ta", "Ta", "Ni", "Ni", "Ni", "Ni", "Ni", "Ta", "Ta", "Ni", "Ni", "Ni", "Ni", "Ni", "P", "Ni", "Ni", "Ni", "Ni", "Ni", "Ni", "Ni", "Ta", "Ta", "Ni", "Ni", "Ta", "Ni", "Ta", "P", "P", "P", "P", "In", "In", "P", "Ga", "P", "Ga", "Ga", "Ga", "In", "In", "In", "In", "P", "P", "P", "P", "Ga", "P", "Ga", "P", "Ga", "P", "Ga", "P", "P", "In", "P", "In", "P", "In", "P", "In", "Ga", "P", "Ga", "P", "Ga", "P", "Ga", "P", "P", "In", "P", "In", "P", "In", "P", "In", "Ga", "P", "Ga", "P", "Ga", "P", "Ga", "P", "P", "In", "P", "In", "P", "In", "P", "In", "Ga", "P", "Ga", "P", "Ga", "P", "Ga", "P", "P", "P", "P", "P", "In", "In", "In", "In", "Ga", "Ga", "Ga", "Ga", "P", "P", "P", "P", "P", "P", "In", "P", "P", "In", "In", "In", "Ga", "Ga", "Ga", "Ga", "P", "P", "P", "P", "P", "P", "Ta", "Ta", "Ta", "Ta", "Ni", "Ta", "Ni", "Ni", "Ni", "Ni", "Ni", "Ni", "Ni", "Ni", "Ni", "Ni", "Ni", "Ni", "Ni", "Ni", "Ni", "Ni", "Ni", "Ni", "Ni", "Ta", "Ta", "Ta", "Ta", "Ta", "Ta", "Ta", "Ta", "Ta", "Ta", "Ni", "Ni", "Ni", "Ni", "Ni", "Ni", "Ni", "Ni", "Ni", "Ni", "Ta", "Ta", "Ta", "Ta", "Ta", "Ni", "Ni", "Ni", "Ni", "Ni", "Ni", "Ni", "Ni", "Ni", "Ni", "Ta", "Ta", "Ta", "Ta", "Ta", "Ni", "Ni", "Ni", "Ni", "Ni", "Ni", "Ni", "Ni", "Ni", "Ni"], "cartesian_positions_angstrom": [[-0.436, -0.462, -15.059], [-4.411, -7.265, -15.053], [-8.453, -5.02, -15.064], [-3.094, -0.496, -15.0], [-9.72, -7.371, -15.084], [-5.662, -9.59, -15.116], [-7.047, -2.747, -15.054], [-11.037, -9.639, -15.068], [-4.475, -2.814, -14.947], [-8.474, -9.594, -14.951], [-1.726, -2.771, -14.944], [-3.008, -5.021, -14.943], [-5.708, -0.5, -14.944], [-7.051, -7.339, -14.828], [-5.757, -5.058, -14.796], [-6.549, -10.517, -13.34], [-1.686, -1.135, -12.988], [-9.503, -5.939, -13.052], [-4.321, -10.461, -13.014], [-5.324, -8.25, -12.987], [-4.051, -5.962, -12.952], [-7.882, -3.892, -12.979], [-4.051, -1.7, -12.891], [-6.618, -1.519, -12.803], [-10.471, -8.469, -12.805], [-7.643, -8.728, -12.587], [-8.82, -10.866, -12.676], [-6.657, -6.075, -12.612], [-5.379, -3.802, -12.547], [-2.576, -3.721, -12.582], [-10.74, -10.733, -11.547], [-8.631, -2.356, -11.558], [-8.687, -7.19, -11.482], [-4.155, -7.441, -11.355], [-5.881, -9.555, -10.627], [-3.761, -0.829, -10.543], [-6.071, -4.463, -10.413], [-8.89, -9.51, -10.449], [-2.266, -4.404, -10.086], [-0.398, -0.43, -10.136], [-8.193, -5.586, -9.801], [-4.163, -5.741, -9.713], [-6.058, -2.962, -8.141], [-9.887, -8.634, -8.1], [-2.058, -2.901, -8.024], [-5.992, -8.56, -8.014], [-4.06, -1.366, -8.026], [-8.026, -1.358, -7.981], [-7.962, -6.965, -7.91], [-3.942, -7.115, -7.84], [-8.004, -5.714, -6.003], [-10.005, -10.119, -6.003], [-4.002, -5.714, -6.003], [-6.003, -10.119, -6.003], [-4.002, 0.0, -6.003], [-6.003, -4.406, -6.003], [0.0, 0.0, -6.003], [-2.001, -4.406, -6.003], [-8.004, -7.021, -4.002], [-10.005, -8.57, -4.002], [-4.002, -7.021, -4.002], [-6.003, -8.57, -4.002], [-4.002, -1.308, -4.002], [-6.003, -2.857, -4.002], [-8.004, -1.308, -4.002], [-2.001, -2.857, -4.002], [-8.004, -5.714, -2.001], [-10.005, -10.119, -2.001], [-4.002, -5.714, -2.001], [-6.003, -10.119, -2.001], [-4.002, 0.0, -2.001], [-6.003, -4.406, -2.001], [0.0, 0.0, -2.001], [-2.001, -4.406, -2.001], [-8.004, -7.021, 0.0], [-10.005, -8.57, 0.0], [-4.002, -7.021, 0.0], [-6.003, -8.57, 0.0], [-4.002, -1.308, 0.0], [-6.003, -2.857, 0.0], [-8.004, -1.308, 0.0], [-2.001, -2.857, 0.0], [-8.004, -5.714, 2.001], [-10.005, -10.119, 2.001], [-4.002, -5.714, 2.001], [-6.003, -10.119, 2.001], [-4.002, 0.0, 2.001], [-6.003, -4.406, 2.001], [0.0, 0.0, 2.001], [-2.001, -4.406, 2.001], [-8.004, -7.021, 4.002], [-10.005, -8.57, 4.002], [-4.002, -7.021, 4.002], [-6.003, -8.57, 4.002], [-4.002, -1.308, 4.002], [-6.003, -2.857, 4.002], [-8.004, -1.308, 4.002], [-2.001, -2.857, 4.002], [-8.004, -5.714, 6.003], [-10.005, -10.119, 6.003], [-4.002, -5.714, 6.003], [-6.003, -10.119, 6.003], [-4.002, 0.0, 6.003], [-6.003, -4.406, 6.003], [0.0, 0.0, 6.003], [-2.001, -4.406, 6.003], [-8.005, -1.351, 7.964], [-4.009, -1.348, 7.962], [-3.999, -7.011, 7.998], [-8.011, -7.008, 8.002], [-6.006, -8.564, 8.007], [-10.007, -8.578, 8.024], [-6.006, -2.895, 8.029], [-2.007, -2.878, 8.028], [-3.998, -0.057, 9.928], [-8.024, -0.074, 9.938], [-3.981, -5.68, 9.962], [-8.04, -5.678, 9.97], [-6.004, -10.197, 9.976], [-10.018, -10.219, 9.983], [-6.006, -4.394, 10.095], [-2.01, -4.358, 10.102], [-8.069, -7.175, 11.798], [-3.956, -7.155, 11.813], [-6.014, -8.579, 11.886], [-3.946, -1.227, 11.97], [-8.06, -1.251, 11.987], [-10.013, -8.765, 12.037], [-5.99, -2.775, 12.104], [-2.009, -2.941, 12.281], [-4.115, -6.235, 13.941], [-7.858, -6.308, 13.951], [-0.271, 0.126, 14.034], [-3.672, 0.107, 14.04], [-6.125, -4.62, 14.035], [-1.963, -5.07, 14.204], [-10.002, -10.085, 14.301], [-6.016, -8.352, 14.49], [-3.955, -2.349, 14.726], [-7.889, -2.272, 14.789], [-1.871, -3.355, 15.984], [-5.909, -1.21, 16.005], [-5.934, -10.274, 16.007], [-9.904, -8.059, 16.032], [-4.428, -8.001, 15.998], [-5.846, -5.917, 16.128], [-7.024, -3.713, 16.118], [-7.423, -7.935, 16.124], [-3.227, -5.729, 16.113], [-8.641, -10.291, 16.138], [-8.694, -5.715, 16.139], [-11.32, -10.282, 16.162], [-3.281, -1.015, 16.304], [-0.742, -0.996, 16.306], [-4.6, -3.543, 16.37], [-4.858, -9.362, 18.169], [-2.216, -4.768, 18.185], [-6.218, -2.505, 18.215], [-8.878, -7.108, 18.21], [-10.211, -9.333, 18.221], [-4.892, -0.241, 18.234], [-8.86, -2.537, 18.285], [-4.884, -4.873, 18.339], [-2.153, -0.235, 18.31], [-6.223, -7.147, 18.321], [-7.655, -9.349, 18.295], [-7.669, -4.779, 18.29], [-3.636, -7.044, 18.277], [-7.598, -0.163, 18.333], [-3.635, -2.467, 18.361], [-9.734, -8.114, 20.44], [-5.762, -5.852, 20.48], [-1.731, -3.559, 20.434], [-5.735, -1.276, 20.458], [-5.728, -10.38, 20.446], [-11.168, -10.321, 20.461], [-7.191, -8.077, 20.49], [-3.183, -5.76, 20.412], [-7.175, -3.471, 20.45], [-3.175, -1.174, 20.477], [-8.534, -1.2, 20.451], [-8.54, -10.368, 20.464], [-4.526, -8.073, 20.42], [-8.523, -5.794, 20.458], [-4.524, -3.502, 20.485], [-7.605, -9.378, 22.65], [-3.594, -7.079, 22.602], [-7.608, -4.771, 22.64], [-3.592, -2.486, 22.62], [-7.585, -0.215, 22.615], [-4.821, -0.276, 22.663], [-4.799, -9.414, 22.618], [-8.793, -7.123, 22.629], [-4.811, -4.854, 22.629], [-8.816, -2.558, 22.591], [-6.155, -2.572, 22.664], [-2.137, -0.266, 22.631], [-10.143, -9.408, 22.615], [-6.151, -7.159, 22.646], [-2.149, -4.864, 22.587], [-5.739, -10.393, 24.819], [-9.725, -8.115, 24.792], [-5.766, -5.845, 24.771], [-1.736, -3.564, 24.76], [-5.74, -1.277, 24.86], [-3.167, -1.176, 24.784], [-11.187, -10.333, 24.75], [-7.18, -8.089, 24.826], [-3.204, -5.764, 24.753], [-7.169, -3.478, 24.882], [-4.513, -3.48, 24.751], [-8.536, -1.21, 24.74], [-8.556, -10.381, 24.865], [-4.527, -8.074, 24.781], [-8.52, -5.786, 24.839]]}, "structure_relaxed_in_r2scan": {"lattice_angstrom": [[-8.004, 0.0, 0.0], [-4.002, -11.427, 0.0], [0.84, 4.829, 42.006]], "species": ["Ta", "Ta", "Ta", "Ni", "Ni", "Ni", "Ni", "Ni", "Ta", "Ta", "Ni", "Ni", "Ni", "Ni", "Ni", "P", "Ni", "Ni", "Ni", "Ni", "Ni", "Ni", "Ni", "Ta", "Ta", "Ni", "Ni", "Ta", "Ni", "Ta", "P", "P", "P", "P", "In", "In", "P", "Ga", "P", "Ga", "Ga", "Ga", "In", "In", "In", "In", "P", "P", "P", "P", "Ga", "P", "Ga", "P", "Ga", "P", "Ga", "P", "P", "In", "P", "In", "P", "In", "P", "In", "Ga", "P", "Ga", "P", "Ga", "P", "Ga", "P", "P", "In", "P", "In", "P", "In", "P", "In", "Ga", "P", "Ga", "P", "Ga", "P", "Ga", "P", "P", "In", "P", "In", "P", "In", "P", "In", "Ga", "P", "Ga", "P", "Ga", "P", "Ga", "P", "P", "P", "P", "P", "In", "In", "In", "In", "Ga", "Ga", "Ga", "Ga", "P", "P", "P", "P", "P", "P", "In", "P", "P", "In", "In", "In", "Ga", "Ga", "Ga", "Ga", "P", "P", "P", "P", "P", "P", "Ta", "Ta", "Ta", "Ta", "Ni", "Ta", "Ni", "Ni", "Ni", "Ni", "Ni", "Ni", "Ni", "Ni", "Ni", "Ni", "Ni", "Ni", "Ni", "Ni", "Ni", "Ni", "Ni", "Ni", "Ni", "Ta", "Ta", "Ta", "Ta", "Ta", "Ta", "Ta", "Ta", "Ta", "Ta", "Ni", "Ni", "Ni", "Ni", "Ni", "Ni", "Ni", "Ni", "Ni", "Ni", "Ta", "Ta", "Ta", "Ta", "Ta", "Ni", "Ni", "Ni", "Ni", "Ni", "Ni", "Ni", "Ni", "Ni", "Ni", "Ta", "Ta", "Ta", "Ta", "Ta", "Ni", "Ni", "Ni", "Ni", "Ni", "Ni", "Ni", "Ni", "Ni", "Ni"], "cartesian_positions_angstrom": [[-0.473, -0.47, -15.078], [-4.464, -7.239, -15.073], [-8.496, -5.005, -15.081], [-3.167, -0.45, -15.027], [-9.808, -7.338, -15.093], [-5.7, -9.58, -15.124], [-7.091, -2.725, -15.067], [-11.11, -9.603, -15.086], [-4.506, -2.821, -14.961], [-8.528, -9.556, -14.96], [-1.777, -2.768, -15.001], [-3.046, -5.004, -14.969], [-5.748, -0.497, -14.971], [-7.119, -7.299, -14.848], [-5.825, -5.037, -14.801], [-6.55, -10.526, -13.349], [-1.728, -1.177, -13.08], [-9.481, -5.965, -13.065], [-4.325, -10.481, -13.032], [-5.314, -8.267, -13.026], [-4.046, -5.978, -12.986], [-7.873, -3.878, -13.015], [-4.059, -1.714, -12.907], [-6.611, -1.508, -12.845], [-10.478, -8.476, -12.82], [-7.64, -8.689, -12.652], [-8.789, -10.881, -12.694], [-6.668, -6.072, -12.635], [-5.363, -3.821, -12.571], [-2.559, -3.747, -12.6], [-10.744, -10.739, -11.537], [-8.659, -2.323, -11.612], [-8.721, -7.212, -11.453], [-4.168, -7.44, -11.379], [-5.894, -9.498, -10.641], [-3.636, -0.814, -10.56], [-6.048, -4.46, -10.412], [-8.881, -9.512, -10.488], [-2.257, -4.413, -10.089], [-0.434, -0.408, -10.113], [-8.179, -5.594, -9.807], [-4.159, -5.759, -9.705], [-6.043, -2.965, -8.161], [-9.846, -8.653, -8.111], [-2.067, -2.896, -8.016], [-5.976, -8.562, -8.009], [-4.061, -1.348, -8.04], [-8.025, -1.368, -7.969], [-7.948, -6.968, -7.904], [-3.914, -7.137, -7.838], [-8.004, -5.714, -6.003], [-10.005, -10.119, -6.003], [-4.002, -5.714, -6.003], [-6.003, -10.119, -6.003], [-4.002, 0.0, -6.003], [-6.003, -4.406, -6.003], [0.0, 0.0, -6.003], [-2.001, -4.406, -6.003], [-8.004, -7.021, -4.002], [-10.005, -8.57, -4.002], [-4.002, -7.021, -4.002], [-6.003, -8.57, -4.002], [-4.002, -1.308, -4.002], [-6.003, -2.857, -4.002], [-8.004, -1.308, -4.002], [-2.001, -2.857, -4.002], [-8.004, -5.714, -2.001], [-10.005, -10.119, -2.001], [-4.002, -5.714, -2.001], [-6.003, -10.119, -2.001], [-4.002, 0.0, -2.001], [-6.003, -4.406, -2.001], [0.0, 0.0, -2.001], [-2.001, -4.406, -2.001], [-8.004, -7.021, 0.0], [-10.005, -8.57, 0.0], [-4.002, -7.021, 0.0], [-6.003, -8.57, 0.0], [-4.002, -1.308, 0.0], [-6.003, -2.857, 0.0], [-8.004, -1.308, 0.0], [-2.001, -2.857, 0.0], [-8.004, -5.714, 2.001], [-10.005, -10.119, 2.001], [-4.002, -5.714, 2.001], [-6.003, -10.119, 2.001], [-4.002, 0.0, 2.001], [-6.003, -4.406, 2.001], [0.0, 0.0, 2.001], [-2.001, -4.406, 2.001], [-8.004, -7.021, 4.002], [-10.005, -8.57, 4.002], [-4.002, -7.021, 4.002], [-6.003, -8.57, 4.002], [-4.002, -1.308, 4.002], [-6.003, -2.857, 4.002], [-8.004, -1.308, 4.002], [-2.001, -2.857, 4.002], [-8.004, -5.714, 6.003], [-10.005, -10.119, 6.003], [-4.002, -5.714, 6.003], [-6.003, -10.119, 6.003], [-4.002, 0.0, 6.003], [-6.003, -4.406, 6.003], [0.0, 0.0, 6.003], [-2.001, -4.406, 6.003], [-7.995, -1.357, 7.962], [-3.998, -1.353, 7.962], [-3.99, -7.008, 8.001], [-8.006, -7.009, 8.001], [-5.996, -8.56, 8.015], [-10.001, -8.58, 8.03], [-5.995, -2.9, 8.036], [-1.996, -2.884, 8.038], [-3.978, -0.07, 9.941], [-8.007, -0.086, 9.949], [-3.955, -5.677, 9.981], [-8.025, -5.673, 9.98], [-5.987, -10.204, 9.97], [-9.998, -10.228, 9.977], [-5.988, -4.39, 10.103], [-1.989, -4.343, 10.125], [-8.042, -7.164, 11.804], [-3.919, -7.177, 11.809], [-5.988, -8.565, 11.853], [-3.913, -1.231, 12.011], [-8.042, -1.257, 12.029], [-9.974, -8.782, 12.036], [-5.967, -2.764, 12.111], [-1.984, -2.953, 12.336], [-4.074, -6.33, 13.964], [-7.79, -6.352, 13.978], [-0.258, 0.154, 14.041], [-3.64, 0.152, 14.043], [-5.979, -4.657, 14.02], [-1.936, -5.154, 14.216], [-9.974, -10.073, 14.296], [-6.027, -8.442, 14.448], [-3.932, -2.343, 14.734], [-7.865, -2.274, 14.772], [-1.87, -3.365, 15.917], [-5.872, -1.207, 15.971], [-5.915, -10.279, 16.035], [-9.895, -8.059, 16.028], [-4.435, -8.014, 15.977], [-5.879, -5.925, 16.118], [-7.029, -3.68, 16.173], [-7.404, -7.958, 16.114], [-3.2, -5.754, 16.129], [-8.652, -10.299, 16.16], [-8.673, -5.732, 16.125], [-11.292, -10.286, 16.164], [-3.255, -1.0, 16.298], [-0.719, -1.033, 16.311], [-4.609, -3.59, 16.329], [-4.88, -9.336, 18.161], [-2.304, -4.7, 18.157], [-6.275, -2.449, 18.218], [-8.907, -7.086, 18.218], [-10.25, -9.299, 18.191], [-4.934, -0.219, 18.24], [-8.933, -2.501, 18.277], [-5.025, -4.83, 18.312], [-2.176, -0.206, 18.298], [-6.277, -7.108, 18.298], [-7.675, -9.334, 18.289], [-7.74, -4.742, 18.284], [-3.686, -6.995, 18.266], [-7.619, -0.143, 18.321], [-3.686, -2.453, 18.32], [-9.746, -8.111, 20.428], [-5.775, -5.842, 20.471], [-1.742, -3.541, 20.431], [-5.74, -1.27, 20.468], [-5.736, -10.375, 20.45], [-11.155, -10.325, 20.454], [-7.193, -8.069, 20.478], [-3.166, -5.779, 20.417], [-7.164, -3.49, 20.451], [-3.173, -1.187, 20.452], [-8.508, -1.203, 20.443], [-8.511, -10.365, 20.47], [-4.511, -8.074, 20.428], [-8.516, -5.789, 20.463], [-4.502, -3.508, 20.458], [-7.649, -9.34, 22.65], [-3.634, -7.046, 22.602], [-7.646, -4.747, 22.645], [-3.631, -2.463, 22.619], [-7.628, -0.179, 22.62], [-4.879, -0.239, 22.662], [-4.862, -9.379, 22.624], [-8.875, -7.085, 22.63], [-4.883, -4.811, 22.624], [-8.877, -2.523, 22.604], [-6.211, -2.522, 22.677], [-2.201, -0.222, 22.615], [-10.207, -9.362, 22.616], [-6.213, -7.116, 22.646], [-2.214, -4.807, 22.588], [-5.737, -10.396, 24.811], [-9.724, -8.115, 24.796], [-5.75, -5.846, 24.776], [-1.725, -3.564, 24.772], [-5.728, -1.274, 24.852], [-3.133, -1.2, 24.788], [-11.162, -10.342, 24.774], [-7.168, -8.102, 24.852], [-3.173, -5.79, 24.763], [-7.145, -3.506, 24.884], [-4.478, -3.49, 24.776], [-8.488, -1.22, 24.75], [-8.523, -10.387, 24.864], [-4.497, -8.08, 24.785], [-8.479, -5.791, 24.86]]}}, {"contact_face": "(101)", "contact_strains_percent": [3.8, -5.1], "area_angstrom2": 91.5, "formula": "Ga32In28Ni71P60Ta28", "electron_barrier_eV": 0.91, "hole_barrier_eV": 0.82, "interface_energy_J_per_m2": 0.52, "k_mesh": [4, 2, 1], "largest_force_eV_per_angstrom": 0.111, "relaxation_settled": true, "thickest_mixed_layer_angstrom": 1.2, "contact_atoms": 99, "contact_atoms_over_3.6_angstrom_from_the_semiconductors": 52, "structure_from_the_learned_potential": {"lattice_angstrom": [[-8.004, 0.0, 0.0], [-4.002, -11.427, 0.0], [-1.441, -5.635, 42.534]], "species": ["Ni", "Ni", "Ni", "Ni", "Ni", "Ni", "Ni", "Ta", "Ta", "Ta", "Ta", "Ta", "Ta", "Ta", "Ni", "Ni", "Ni", "Ni", "Ni", "Ni", "Ni", "Ni", "Ni", "Ni", "Ni", "Ni", "Ni", "Ni", "P", "P", "P", "P", "Ga", "Ga", "Ga", "Ni", "Ga", "In", "In", "In", "In", "P", "P", "P", "P", "P", "P", "P", "P", "Ga", "Ga", "Ga", "Ga", "In", "In", "In", "In", "P", "P", "P", "P", "Ga", "P", "Ga", "P", "Ga", "P", "Ga", "P", "P", "In", "P", "In", "P", "In", "P", "In", "Ga", "P", "Ga", "P", "Ga", "P", "Ga", "P", "P", "In", "P", "In", "P", "In", "P", "In", "Ga", "P", "Ga", "P", "Ga", "P", "Ga", "P", "P", "In", "P", "In", "P", "In", "P", "In", "Ga", "P", "Ga", "P", "Ga", "P", "Ga", "P", "P", "P", "P", "P", "In", "In", "In", "In", "Ga", "Ga", "Ga", "Ga", "P", "P", "P", "P", "P", "P", "P", "P", "In", "In", "In", "In", "Ga", "Ga", "Ga", "Ga", "P", "P", "P", "P", "Ni", "Ni", "Ni", "Ni", "Ni", "Ni", "Ni", "Ni", "Ni", "Ni", "Ni", "Ni", "Ni", "Ni", "Ta", "Ta", "Ta", "Ta", "Ta", "Ta", "Ta", "Ni", "Ni", "Ni", "Ni", "Ni", "Ni", "Ni", "Ni", "Ni", "Ni", "Ni", "Ni", "Ni", "Ni", "Ta", "Ta", "Ta", "Ta", "Ta", "Ta", "Ta", "Ni", "Ni", "Ni", "Ni", "Ni", "Ni", "Ni", "Ni", "Ni", "Ni", "Ni", "Ni", "Ni", "Ni", "Ta", "Ta", "Ta", "Ta", "Ta", "Ta", "Ta", "Ni", "Ni", "Ni", "Ni", "Ni", "Ni", "Ni"], "cartesian_positions_angstrom": [[-7.458, -4.928, -17.944], [-11.455, -9.756, -17.929], [-3.45, 0.016, -17.921], [-3.466, -6.5, -17.925], [-7.45, -8.077, -17.884], [-3.436, -3.205, -17.865], [-7.433, -1.566, -17.848], [-9.786, -8.115, -16.986], [-5.777, -3.241, -16.971], [-1.786, -4.906, -16.971], [-5.773, -9.754, -16.957], [-1.764, -1.552, -16.902], [-5.754, -6.485, -16.899], [-5.758, 0.032, -16.886], [-8.117, -3.295, -16.052], [-8.082, -9.848, -15.99], [-8.016, 0.11, -15.956], [-4.066, -4.904, -15.939], [-4.079, -8.091, -15.935], [-7.985, -6.424, -15.895], [-4.021, -1.498, -15.887], [-6.397, -1.739, -15.035], [-10.29, -6.526, -14.982], [-2.335, 0.213, -14.962], [-2.422, -3.26, -14.819], [-6.401, -8.292, -14.787], [-10.346, -9.554, -14.747], [-6.394, -4.573, -14.694], [-8.632, -8.187, -14.683], [-4.636, -3.211, -14.604], [-8.834, -4.752, -14.506], [-4.657, -9.721, -14.487], [-0.75, -1.593, -14.35], [-4.68, -6.426, -14.156], [-4.869, -0.031, -14.058], [-7.423, 0.146, -13.469], [-7.248, -6.275, -13.36], [-10.1, -8.844, -12.21], [-5.957, -2.963, -12.173], [-2.109, -2.794, -12.152], [-5.878, -8.732, -12.04], [-3.923, -7.053, -11.982], [-4.072, -1.154, -11.99], [-7.911, -1.345, -11.944], [-8.022, -7.353, -11.526], [-1.995, -4.371, -10.119], [-5.98, -4.438, -10.082], [-5.976, -10.216, -10.007], [-10.038, -10.138, -10.0], [-3.972, -5.719, -10.019], [-4.044, -0.002, -9.962], [-7.987, -0.064, -9.909], [-8.004, -5.705, -9.886], [-5.988, -8.58, -8.039], [-5.978, -2.892, -8.042], [-2.013, -2.88, -8.04], [-10.009, -8.566, -8.015], [-3.995, -7.007, -8.014], [-4.002, -1.318, -7.99], [-7.993, -1.37, -7.952], [-7.999, -7.026, -7.933], [-8.004, -5.714, -6.003], [-10.005, -10.119, -6.003], [-4.002, -5.714, -6.003], [-6.003, -10.119, -6.003], [-4.002, 0.0, -6.003], [-6.003, -4.406, -6.003], [0.0, 0.0, -6.003], [-2.001, -4.406, -6.003], [-8.004, -7.021, -4.002], [-10.005, -8.57, -4.002], [-4.002, -7.021, -4.002], [-6.003, -8.57, -4.002], [-4.002, -1.308, -4.002], [-6.003, -2.857, -4.002], [-8.004, -1.308, -4.002], [-2.001, -2.857, -4.002], [-8.004, -5.714, -2.001], [-10.005, -10.119, -2.001], [-4.002, -5.714, -2.001], [-6.003, -10.119, -2.001], [-4.002, 0.0, -2.001], [-6.003, -4.406, -2.001], [0.0, 0.0, -2.001], [-2.001, -4.406, -2.001], [-8.004, -7.021, 0.0], [-10.005, -8.57, 0.0], [-4.002, -7.021, 0.0], [-6.003, -8.57, 0.0], [-4.002, -1.308, 0.0], [-6.003, -2.857, 0.0], [-8.004, -1.308, 0.0], [-2.001, -2.857, 0.0], [-8.004, -5.714, 2.001], [-10.005, -10.119, 2.001], [-4.002, -5.714, 2.001], [-6.003, -10.119, 2.001], [-4.002, 0.0, 2.001], [-6.003, -4.406, 2.001], [0.0, 0.0, 2.001], [-2.001, -4.406, 2.001], [-8.004, -7.021, 4.002], [-10.005, -8.57, 4.002], [-4.002, -7.021, 4.002], [-6.003, -8.57, 4.002], [-4.002, -1.308, 4.002], [-6.003, -2.857, 4.002], [-8.004, -1.308, 4.002], [-2.001, -2.857, 4.002], [-8.004, -5.714, 6.003], [-10.005, -10.119, 6.003], [-4.002, -5.714, 6.003], [-6.003, -10.119, 6.003], [-4.002, 0.0, 6.003], [-6.003, -4.406, 6.003], [0.0, 0.0, 6.003], [-2.001, -4.406, 6.003], [-3.999, -1.336, 7.915], [-7.998, -1.322, 7.986], [-4.01, -7.019, 7.989], [-8.022, -7.058, 7.988], [-10.033, -8.584, 8.027], [-6.003, -8.581, 8.035], [-1.985, -2.874, 8.032], [-6.011, -2.889, 8.048], [-4.024, 0.022, 9.836], [-8.024, -0.022, 9.963], [-3.966, -5.72, 9.973], [-8.026, -5.79, 9.995], [-10.041, -10.141, 10.043], [-6.036, -4.512, 10.035], [-5.992, -10.131, 10.062], [-1.972, -4.425, 10.05], [-4.077, -1.593, 11.492], [-8.11, -1.324, 11.937], [-7.995, -7.222, 11.934], [-3.896, -6.912, 11.967], [-6.181, -3.026, 12.06], [-5.846, -8.607, 12.115], [-10.019, -8.725, 12.177], [-2.013, -3.017, 12.2], [-4.804, -0.47, 13.312], [-3.333, -5.683, 14.041], [-7.389, -0.644, 14.104], [-7.39, -7.089, 14.205], [-7.208, -10.355, 14.422], [-7.399, -3.944, 14.427], [-3.441, -8.838, 14.579], [-3.381, -2.418, 14.622], [-9.701, -10.208, 14.619], [-1.686, -3.9, 14.687], [-5.648, -8.846, 14.787], [-5.635, -2.47, 14.802], [-5.727, -5.436, 14.93], [-1.765, -0.722, 14.946], [-9.699, -7.342, 15.022], [-4.082, -0.614, 15.808], [-7.997, -2.311, 15.865], [-4.055, -7.146, 15.871], [-4.008, -10.536, 15.886], [-8.066, -5.521, 15.87], [-3.978, -4.043, 15.942], [-7.965, -8.898, 15.942], [-6.32, -0.688, 16.824], [-6.333, -7.182, 16.814], [-2.317, -5.6, 16.83], [-6.297, -10.523, 16.903], [-6.305, -3.959, 16.903], [-2.283, -2.317, 16.925], [-10.294, -8.872, 16.922], [-4.625, -2.273, 17.807], [-8.644, -7.194, 17.792], [-4.641, -8.84, 17.803], [-0.608, -0.701, 17.848], [-8.628, -3.966, 17.856], [-8.621, -10.555, 17.862], [-4.635, -5.617, 17.852], [-10.954, -10.492, 18.785], [-2.921, -0.712, 18.86], [-6.942, -2.317, 18.784], [-2.964, -3.954, 18.763], [-6.952, -5.605, 18.799], [-2.946, -7.234, 18.798], [-6.974, -8.839, 18.727], [-5.27, -10.471, 19.78], [-5.274, -0.7, 19.781], [-1.256, -2.341, 19.8], [-5.268, -3.962, 19.778], [-9.287, -5.596, 19.768], [-5.284, -7.237, 19.766], [-9.266, -8.853, 19.784], [-7.6, -10.472, 20.743], [-7.592, -0.68, 20.766], [-3.586, -2.351, 20.77], [-7.598, -3.99, 20.743], [-3.608, -5.602, 20.735], [-7.602, -7.222, 20.752], [-3.594, -8.852, 20.748], [-9.917, -10.47, 21.731], [-1.919, -0.681, 21.704], [-5.926, -2.351, 21.697], [-1.918, -3.993, 21.729], [-5.911, -5.602, 21.728], [-9.921, -7.22, 21.72], [-5.924, -8.85, 21.717], [-4.247, -10.47, 22.686], [-4.241, -0.704, 22.681], [-8.261, -2.343, 22.667], [-4.249, -3.968, 22.69], [-8.236, -5.6, 22.705], [-4.238, -7.238, 22.696], [-8.255, -8.852, 22.69], [-6.564, -10.491, 23.682], [-6.594, -0.719, 23.604], [-2.574, -2.324, 23.683], [-6.555, -3.959, 23.702], [-2.565, -5.611, 23.682], [-6.572, -7.236, 23.675], [-10.547, -8.841, 23.748]]}, "structure_relaxed_in_r2scan": {"lattice_angstrom": [[-8.004, 0.0, 0.0], [-4.002, -11.427, 0.0], [-1.488, -5.627, 42.537]], "species": ["Ni", "Ni", "Ni", "Ni", "Ni", "Ni", "Ni", "Ta", "Ta", "Ta", "Ta", "Ta", "Ta", "Ta", "Ni", "Ni", "Ni", "Ni", "Ni", "Ni", "Ni", "Ni", "Ni", "Ni", "Ni", "Ni", "Ni", "Ni", "P", "P", "P", "P", "Ga", "Ga", "Ga", "Ni", "Ga", "In", "In", "In", "In", "P", "P", "P", "P", "P", "P", "P", "P", "Ga", "Ga", "Ga", "Ga", "In", "In", "In", "In", "P", "P", "P", "P", "Ga", "P", "Ga", "P", "Ga", "P", "Ga", "P", "P", "In", "P", "In", "P", "In", "P", "In", "Ga", "P", "Ga", "P", "Ga", "P", "Ga", "P", "P", "In", "P", "In", "P", "In", "P", "In", "Ga", "P", "Ga", "P", "Ga", "P", "Ga", "P", "P", "In", "P", "In", "P", "In", "P", "In", "Ga", "P", "Ga", "P", "Ga", "P", "Ga", "P", "P", "P", "P", "P", "In", "In", "In", "In", "Ga", "Ga", "Ga", "Ga", "P", "P", "P", "P", "P", "P", "P", "P", "In", "In", "In", "In", "Ga", "Ga", "Ga", "Ga", "P", "P", "P", "P", "Ni", "Ni", "Ni", "Ni", "Ni", "Ni", "Ni", "Ni", "Ni", "Ni", "Ni", "Ni", "Ni", "Ni", "Ta", "Ta", "Ta", "Ta", "Ta", "Ta", "Ta", "Ni", "Ni", "Ni", "Ni", "Ni", "Ni", "Ni", "Ni", "Ni", "Ni", "Ni", "Ni", "Ni", "Ni", "Ta", "Ta", "Ta", "Ta", "Ta", "Ta", "Ta", "Ni", "Ni", "Ni", "Ni", "Ni", "Ni", "Ni", "Ni", "Ni", "Ni", "Ni", "Ni", "Ni", "Ni", "Ta", "Ta", "Ta", "Ta", "Ta", "Ta", "Ta", "Ni", "Ni", "Ni", "Ni", "Ni", "Ni", "Ni"], "cartesian_positions_angstrom": [[-7.448, -4.93, -17.926], [-11.448, -9.753, -17.94], [-3.435, 0.002, -17.882], [-3.466, -6.514, -17.91], [-7.441, -8.061, -17.884], [-3.428, -3.207, -17.866], [-7.431, -1.572, -17.861], [-9.8, -8.119, -16.999], [-5.785, -3.242, -16.988], [-1.791, -4.908, -16.987], [-5.781, -9.744, -16.967], [-1.762, -1.575, -16.902], [-5.745, -6.493, -16.88], [-5.753, 0.023, -16.872], [-8.118, -3.3, -16.05], [-8.099, -9.795, -16.037], [-8.044, 0.122, -16.019], [-4.069, -4.881, -15.959], [-4.098, -8.136, -15.924], [-8.001, -6.431, -15.907], [-4.051, -1.554, -15.918], [-6.393, -1.743, -15.028], [-10.291, -6.535, -15.004], [-2.374, 0.178, -15.041], [-2.435, -3.252, -14.83], [-6.421, -8.284, -14.817], [-10.355, -9.587, -14.778], [-6.395, -4.609, -14.741], [-8.668, -8.2, -14.656], [-4.667, -3.23, -14.57], [-8.86, -4.75, -14.512], [-4.718, -9.764, -14.444], [-0.743, -1.585, -14.362], [-4.683, -6.427, -14.177], [-4.855, -0.03, -14.08], [-7.406, 0.119, -13.499], [-7.243, -6.28, -13.381], [-10.089, -8.88, -12.229], [-5.958, -2.908, -12.16], [-2.107, -2.774, -12.161], [-5.843, -8.731, -12.025], [-3.904, -7.055, -11.996], [-4.073, -1.126, -11.989], [-7.932, -1.318, -11.924], [-8.013, -7.36, -11.547], [-1.989, -4.379, -10.135], [-5.971, -4.43, -10.094], [-5.974, -10.216, -9.997], [-10.048, -10.123, -9.983], [-3.969, -5.721, -10.028], [-4.053, 0.015, -9.95], [-7.982, -0.069, -9.883], [-7.989, -5.715, -9.897], [-5.984, -8.576, -8.039], [-5.977, -2.896, -8.045], [-2.014, -2.892, -8.052], [-10.013, -8.552, -8.008], [-3.998, -7.002, -8.012], [-4.001, -1.322, -7.989], [-7.994, -1.38, -7.939], [-7.996, -7.024, -7.933], [-8.004, -5.714, -6.003], [-10.005, -10.119, -6.003], [-4.002, -5.714, -6.003], [-6.003, -10.119, -6.003], [-4.002, 0.0, -6.003], [-6.003, -4.406, -6.003], [0.0, 0.0, -6.003], [-2.001, -4.406, -6.003], [-8.004, -7.021, -4.002], [-10.005, -8.57, -4.002], [-4.002, -7.021, -4.002], [-6.003, -8.57, -4.002], [-4.002, -1.308, -4.002], [-6.003, -2.857, -4.002], [-8.004, -1.308, -4.002], [-2.001, -2.857, -4.002], [-8.004, -5.714, -2.001], [-10.005, -10.119, -2.001], [-4.002, -5.714, -2.001], [-6.003, -10.119, -2.001], [-4.002, 0.0, -2.001], [-6.003, -4.406, -2.001], [0.0, 0.0, -2.001], [-2.001, -4.406, -2.001], [-8.004, -7.021, 0.0], [-10.005, -8.57, 0.0], [-4.002, -7.021, 0.0], [-6.003, -8.57, 0.0], [-4.002, -1.308, 0.0], [-6.003, -2.857, 0.0], [-8.004, -1.308, 0.0], [-2.001, -2.857, 0.0], [-8.004, -5.714, 2.001], [-10.005, -10.119, 2.001], [-4.002, -5.714, 2.001], [-6.003, -10.119, 2.001], [-4.002, 0.0, 2.001], [-6.003, -4.406, 2.001], [0.0, 0.0, 2.001], [-2.001, -4.406, 2.001], [-8.004, -7.021, 4.002], [-10.005, -8.57, 4.002], [-4.002, -7.021, 4.002], [-6.003, -8.57, 4.002], [-4.002, -1.308, 4.002], [-6.003, -2.857, 4.002], [-8.004, -1.308, 4.002], [-2.001, -2.857, 4.002], [-8.004, -5.714, 6.003], [-10.005, -10.119, 6.003], [-4.002, -5.714, 6.003], [-6.003, -10.119, 6.003], [-4.002, 0.0, 6.003], [-6.003, -4.406, 6.003], [0.0, 0.0, 6.003], [-2.001, -4.406, 6.003], [-3.997, -1.339, 7.918], [-7.991, -1.323, 7.987], [-4.009, -7.024, 7.987], [-8.016, -7.065, 7.979], [-10.03, -8.585, 8.028], [-6.0, -8.593, 8.048], [-1.976, -2.87, 8.031], [-6.007, -2.889, 8.047], [-4.032, 0.009, 9.845], [-8.013, -0.025, 9.97], [-3.935, -5.713, 9.965], [-8.011, -5.791, 9.976], [-10.039, -10.132, 10.047], [-6.018, -4.512, 10.028], [-5.989, -10.143, 10.078], [-1.947, -4.413, 10.052], [-4.086, -1.594, 11.528], [-8.12, -1.315, 11.96], [-7.955, -7.211, 11.915], [-3.858, -6.9, 11.967], [-6.21, -3.013, 12.043], [-5.809, -8.589, 12.115], [-9.98, -8.723, 12.194], [-2.018, -3.024, 12.219], [-4.782, -0.415, 13.326], [-3.323, -5.68, 14.062], [-7.367, -0.637, 14.128], [-7.415, -7.076, 14.202], [-7.106, -10.365, 14.41], [-7.351, -3.947, 14.41], [-3.442, -8.841, 14.562], [-3.337, -2.444, 14.622], [-9.733, -10.199, 14.624], [-1.66, -3.933, 14.705], [-5.639, -8.787, 14.797], [-5.608, -2.45, 14.83], [-5.718, -5.47, 14.944], [-1.75, -0.74, 14.965], [-9.701, -7.333, 15.019], [-4.068, -0.596, 15.801], [-7.972, -2.342, 15.878], [-4.031, -7.166, 15.893], [-4.009, -10.515, 15.904], [-8.04, -5.512, 15.909], [-3.971, -4.037, 15.968], [-7.958, -8.928, 15.922], [-6.321, -0.686, 16.809], [-6.331, -7.198, 16.806], [-2.307, -5.606, 16.829], [-6.286, -10.524, 16.916], [-6.282, -3.961, 16.912], [-2.267, -2.32, 16.939], [-10.278, -8.874, 16.929], [-4.624, -2.256, 17.791], [-8.637, -7.196, 17.792], [-4.645, -8.833, 17.786], [-0.6, -0.703, 17.844], [-8.624, -3.966, 17.854], [-8.62, -10.551, 17.848], [-4.636, -5.637, 17.837], [-10.971, -10.5, 18.774], [-2.934, -0.701, 18.848], [-6.96, -2.303, 18.76], [-2.987, -3.969, 18.745], [-6.968, -5.618, 18.785], [-2.959, -7.224, 18.787], [-6.989, -8.835, 18.725], [-5.281, -10.467, 19.785], [-5.286, -0.701, 19.783], [-1.274, -2.342, 19.798], [-5.284, -3.965, 19.774], [-9.3, -5.597, 19.773], [-5.295, -7.235, 19.769], [-9.279, -8.852, 19.786], [-7.61, -10.47, 20.738], [-7.602, -0.685, 20.758], [-3.604, -2.356, 20.746], [-7.612, -3.982, 20.725], [-3.616, -5.598, 20.739], [-7.609, -7.224, 20.752], [-3.604, -8.849, 20.739], [-9.939, -10.471, 21.73], [-1.943, -0.684, 21.704], [-5.943, -2.356, 21.719], [-1.938, -3.989, 21.748], [-5.937, -5.594, 21.721], [-9.942, -7.216, 21.731], [-5.941, -8.849, 21.743], [-4.267, -10.471, 22.683], [-4.26, -0.701, 22.682], [-8.275, -2.341, 22.666], [-4.265, -3.968, 22.696], [-8.25, -5.596, 22.706], [-4.258, -7.227, 22.697], [-8.27, -8.854, 22.694], [-6.581, -10.513, 23.698], [-6.616, -0.709, 23.622], [-2.591, -2.305, 23.698], [-6.564, -3.975, 23.73], [-2.583, -5.618, 23.707], [-6.588, -7.213, 23.697], [-10.566, -8.846, 23.744]]}}], "notes_on_the_results": {"notes": ["the search could add or remove atoms at the chemical potentials given, as if from a reservoir, and the interface energy includes what that gained; had the two crystals been their only source, with pure elements left over or the alloy's proportions shifted, the same cells would give 1.02 J/m², or less if those elements reacted in turn"]}, "run_times": ["structure search with the learned potential PET-MAD, 7 runs (169 to 226 atoms): 827 to 1,742 s each on 16 vCPUs (AMD EPYC).", "r²SCAN relaxation in our DFT code, 4 runs (215 to 226 atoms): 148 to 315 s each on 60 vCPUs (AMD EPYC, Intel Xeon).", "r²SCAN single point in our DFT code (219 atoms): 1,768 s on 60 vCPUs (AMD EPYC).", "r²SCAN single point in our DFT code, 3 runs (215 to 226 atoms): 162 to 279 s each on 60 vCPUs (AMD EPYC, Intel Xeon)."]}